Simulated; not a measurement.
{"formula": "SmS", "space_group": "Fm-3m", "property": "sound speeds, the Debye temperature, and rough estimates of the thermal conductivity", "method": {"name": "Christoffel's equation for sound, starting from the crystal as relaxed in LDA", "program": "dft", "run_in": "LDA", "by_quantity": ["Debye temperature, longitudinal speed of sound, transverse speed of sound: LDA, from the elastic constants"], "in_general": "The elastic constants, from strained cells in the ground state's own method, give the speeds and the Debye temperature. Cahill's model gives the conductivity of a glass, and Slack's formula a rough one for the crystal, with no scattering calculated and the anharmonicity guessed from Poisson's ratio. In our test on 51 measured crystals, with r²SCAN's elastic constants, Slack's was typically off by a factor of 2.6, either way. The ground state's own program gives the stresses. Our own scripts fit the elastic constants to them, and apply the published formulas.", "caveats": ["The ground state's runs didn't search the filling of the open d or f shell, so a state of lower energy, perhaps with a gap, may have been missed.", "Its ground states have the 4f electrons of Sm in the valence, without multiplets, so a moment is a spin moment alone. The real Sm²⁺ ion has no moment in its ground state, since its orbital moment cancels its spin. So the magnetic order here isn't real, though in our tests with r²SCAN+U it moved the gap by 0.5 eV."]}, "values": {"longitudinal_sound_speed_of_a_polycrystal_in_km/s": 4.56, "shear_sound_speed_of_a_polycrystal_in_km/s": 2.74, "Debye_mean_of_the_sound_speeds_in_km/s": 2.94, "highest_sound_speed_in_any_direction_in_km/s": 5.44, "lowest_sound_speed_in_any_direction_in_km/s": 2.19, "acoustic_impedance_of_a_polycrystal_in_MRayl": 31.0, "Debye_temperature_from_the_elastic_constants_in_K": 311, "least_lattice_thermal_conductivity_at_300_K_by_Cahill's_model_in_W/(m_K)": 0.66, "lattice_thermal_conductivity_at_300_K_by_Slack's_formula_in_W/(m_K)": null}, "structure": {"cell": {"a": 5.627}, "sites": [["Sm", "4a", 0, 0, 0], ["S", "4b", 0.5, 0.5, 0.5]], "relaxed_in": "LDA", "starting_structure": "a measured one from the Crystallography Open Database"}, "notes_on_the_results": {"notes": ["Sound, from the elastic constants by the DFT code's LDA: in a polycrystal 4.56 km/s lengthwise and 2.74 in shear, from a bulk modulus of 73.0 GPa, a shear modulus of 51.2 GPa and a density of 6.80 g/cm³. Its acoustic impedance is 31.0 MRayl.", "The three waves' speeds in km/s are 5.44, 2.19 and 2.19 along a. Over all directions they range from 2.19 to 5.44.", "Debye temperature: 311 K, from a mean speed of 2.94 km/s, which is over the single crystal's directions and weights the slowest waves most.", "Cahill's model gives 0.66 W/(m K) at 300 K for the conductivity that its lattice would have as a glass, which is roughly the least that it could have.", "In LDA it is a metal, whose electrons carry and scatter heat, so Slack's estimate is left out."]}, "run_times": {"this_calculation": ["LDA relaxation in a fixed cell for the elastic constants, 2 runs (2 atoms, 21×21×21 k-mesh, spin-polarised, 1 step): 54 to 73 s each on 16 vCPUs (Intel Xeon).", "LDA relaxation in a fixed cell for the elastic constants (2 atoms, 21×21×21 k-mesh, spin-polarised, 1 step): 36 s on 4 vCPUs (Intel Xeon).", "Together these used 36 vCPU-minutes."]}}